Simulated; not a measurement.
{"series": "Li through openings in monolayer 1T-ZrS₂", "what_changes": "the opening", "about": "These values are gathered from the members' own records, and the series may have further members that aren't given here. A pair of members is compared in the methods that have both. The methods disagree on it if two put it in opposite orders, each by more than any stated margin, and it's otherwise too close to tell if one is within that margin. Signs are counted likewise. A percentage is null where the mean size is within the margin. Agreement between methods doesn't show that they're right.", "quantities": [{"quantity": "the barrier for one neutral atom to pass through, from where it lands on the upper face (0 where it falls into the opening; a low one can hide a deep trap, as it leaves out the energy to get away), in eV", "methods_and_checks": ["Plane-wave PAW DFT in our DFT code, on a neutral, free-standing sheet. r²SCAN+rVV10 (in TaS₂ and NbS₂, rev-vdW-DF2) relaxed the minima and paths, which the learned potential PET-MAD-S 1.6 proposed, and the other functionals are single points at its structures. The barriers are unchecked, as we found no measured one for a metal's passage through a known opening. Against related measurements, mostly on supported sheets or bulk crystals, r²SCAN+rVV10 missed two of our marks. Taking a top under the free atom's energy plus 0.3 eV as passable, it gave 4 of 5 reported outcomes (3 of them inferred with DFT's help), but not the only one that was blocked, Au at bilayer silica. For K on graphene it gave a binding 46% (0.46 eV) stronger, and a height just over 7% lower, than those on graphite, against marks of 25% and 7%. It met our marks on 6 bond lengths in graphene's holes (1.2% off on average; 4 are EXAFS fits of N-doped carbon powders) and on adatoms' sites and magnetism (5 of 6 right, but not Co's site). The search can miss a lower path or minimum. A second one, with other random starts and twice the effort, moved 5 of 58 random cases' barriers by over 0.1 eV: one down by 0.4 eV (53%), and four up by 8 to 14%. Another learned potential led DFT to a barrier over 0.1 eV lower in 2 of 27 (by 4 to 5%), and to such a deeper minimum in 1 of 28 (by 7% of its binding). Cells about twice as large moved 10 barriers by 0.05 eV on average (1.5% of their mean, but 45% of the smallest), and their binding energies by up to 7%, though the cases that depend most on the k-mesh weren't among them. In 4 cases VASP, on the same structures, differed by up to 0.02 eV in the barrier (at most 8%) and up to 0.13 eV in the binding energy (29% of that one)."], "members": [{"member": "no defect", "note": "The finer k-mesh moved r²SCAN+rVV10's barrier from 3.42 to 3.70 eV, so it probably depends on the cell's size too. On that mesh the guest leaves a band partly filled, which at this coverage costs an energy that a lone atom wouldn't pay.", "r²SCAN+rVV10": 3.7, "HSE06+rVV10": 3.63, "rev-vdW-DF2": 3.38, "RPBE": 3.28}, {"member": "one S vacancy in the upper face", "r²SCAN+rVV10": 2.21, "HSE06+rVV10": 2.04, "rev-vdW-DF2": 2.02, "RPBE": 2.1}, {"member": "two S vacancies, one in each face and as close as they can be", "note": "In r²SCAN+rVV10 the cell's moment is 1 μB at the upper landing and 3 at the top, so the barrier assumes that the spin changes freely on the way. ", "r²SCAN+rVV10": 1.79, "HSE06+rVV10": 1.6, "rev-vdW-DF2": 1.64, "RPBE": 1.47}], "agreement": {"margin": 0.1, "all methods": {"on_each_member's_sign": {"agree": 3, "disagree": 0}, "on_each_pair's_order": {"agree": 3, "disagree": 0}}, "HSE06+rVV10 against r²SCAN+rVV10": {"on_each_member's_sign": {"agree": 3, "disagree": 0}, "on_each_pair's_order": {"agree": 3, "disagree": 0}, "mean_difference": -0.143, "mean_absolute_difference_as_percent_of_the_mean_size": 5.6, "mean_absolute_difference_in_changes_between_members_as_percent_of_their_mean_size": 6.3}, "rev-vdW-DF2 against r²SCAN+rVV10": {"on_each_member's_sign": {"agree": 3, "disagree": 0}, "on_each_pair's_order": {"agree": 3, "disagree": 0}, "mean_difference": -0.22, "mean_absolute_difference_as_percent_of_the_mean_size": 8.6, "mean_absolute_difference_in_changes_between_members_as_percent_of_their_mean_size": 8.9}, "RPBE against r²SCAN+rVV10": {"on_each_member's_sign": {"agree": 3, "disagree": 0}, "on_each_pair's_order": {"agree": 3, "disagree": 0}, "mean_difference": -0.283, "mean_absolute_difference_as_percent_of_the_mean_size": 11.0, "mean_absolute_difference_in_changes_between_members_as_percent_of_their_mean_size": 16.2}}}, {"quantity": "the atom's binding energy in the deepest minimum that was found at the opening with the sheet's atoms in their places, from the free atom (positive where it binds), in eV", "methods_and_checks": ["Plane-wave PAW DFT in our DFT code, on a neutral, free-standing sheet. r²SCAN+rVV10 (in TaS₂ and NbS₂, rev-vdW-DF2) relaxed the minima and paths, which the learned potential PET-MAD-S 1.6 proposed, and the other functionals are single points at its structures. The barriers are unchecked, as we found no measured one for a metal's passage through a known opening. Against related measurements, mostly on supported sheets or bulk crystals, r²SCAN+rVV10 missed two of our marks. Taking a top under the free atom's energy plus 0.3 eV as passable, it gave 4 of 5 reported outcomes (3 of them inferred with DFT's help), but not the only one that was blocked, Au at bilayer silica. For K on graphene it gave a binding 46% (0.46 eV) stronger, and a height just over 7% lower, than those on graphite, against marks of 25% and 7%. It met our marks on 6 bond lengths in graphene's holes (1.2% off on average; 4 are EXAFS fits of N-doped carbon powders) and on adatoms' sites and magnetism (5 of 6 right, but not Co's site). The search can miss a lower path or minimum. A second one, with other random starts and twice the effort, moved 5 of 58 random cases' barriers by over 0.1 eV: one down by 0.4 eV (53%), and four up by 8 to 14%. Another learned potential led DFT to a barrier over 0.1 eV lower in 2 of 27 (by 4 to 5%), and to such a deeper minimum in 1 of 28 (by 7% of its binding). Cells about twice as large moved 10 barriers by 0.05 eV on average (1.5% of their mean, but 45% of the smallest), and their binding energies by up to 7%, though the cases that depend most on the k-mesh weren't among them. In 4 cases VASP, on the same structures, differed by up to 0.02 eV in the barrier (at most 8%) and up to 0.13 eV in the binding energy (29% of that one)."], "members": [{"member": "no defect", "note": "The finer k-mesh moved r²SCAN+rVV10's barrier from 3.42 to 3.70 eV, so it probably depends on the cell's size too. On that mesh the guest leaves a band partly filled, which at this coverage costs an energy that a lone atom wouldn't pay.", "r²SCAN+rVV10": 3.06, "HSE06+rVV10": 2.95, "rev-vdW-DF2": 3.03, "RPBE": 2.83}, {"member": "one S vacancy in the upper face", "r²SCAN+rVV10": 2.99, "HSE06+rVV10": 2.88, "rev-vdW-DF2": 2.95, "RPBE": 2.75}, {"member": "two S vacancies, one in each face and as close as they can be", "note": "In r²SCAN+rVV10 a minimum away from the opening lies 0.32 eV deeper. ", "r²SCAN+rVV10": 2.87, "HSE06+rVV10": 2.77, "rev-vdW-DF2": 2.84, "RPBE": 2.64}], "agreement": {"margin": 0.1, "all methods": {"on_each_member's_sign": {"agree": 3, "disagree": 0}, "on_each_pair's_order": {"agree": 2, "disagree": 0}}, "HSE06+rVV10 against r²SCAN+rVV10": {"on_each_member's_sign": {"agree": 3, "disagree": 0}, "on_each_pair's_order": {"agree": 2, "disagree": 0}, "mean_difference": -0.107, "mean_absolute_difference_as_percent_of_the_mean_size": 3.6, "mean_absolute_difference_in_changes_between_members_as_percent_of_their_mean_size": 5.3}, "rev-vdW-DF2 against r²SCAN+rVV10": {"on_each_member's_sign": {"agree": 3, "disagree": 0}, "on_each_pair's_order": {"agree": 2, "disagree": 0}, "mean_difference": -0.0333, "mean_absolute_difference_as_percent_of_the_mean_size": 1.1, "mean_absolute_difference_in_changes_between_members_as_percent_of_their_mean_size": 5.3}, "RPBE against r²SCAN+rVV10": {"on_each_member's_sign": {"agree": 3, "disagree": 0}, "on_each_pair's_order": {"agree": 2, "disagree": 0}, "mean_difference": -0.233, "mean_absolute_difference_as_percent_of_the_mean_size": 7.8, "mean_absolute_difference_in_changes_between_members_as_percent_of_their_mean_size": 5.3}}}]}